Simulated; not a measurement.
{"formula": "Rb2Mg2S3", "space_group": "C2/m", "property": "Bader charges", "method": {"name": "r²SCAN+rVV10, with Bader's analysis of the density", "program": "our DFT code", "known_error": "In our tests on over 100 crystals, our DFT code's and VASP's mean charges of an element differed by 0.01 e in the median, and by about 0.3 e at most, in perchlorates, where our DFT code's match a calculation with all the electrons."}, "notes": ["A Bader charge is not an oxidation state: in a salt it's usually smaller, and in an alloy it also counts how the atoms share the space.", "Our own script averages the atoms' charges, and gives any maximum of the density on a bond between two like atoms of a non-metal or metalloid to those atoms.", "The remaining notes are on the crystal's structure and ground state.", "The gap in r²SCAN+rVV10 is typically 20 to 30% too narrow, by our tests."], "values": {"mean_charges_e": {"Rb": 0.81, "Mg": 1.67, "S": -1.65}, "mean_basin_volumes_Å3": {"Rb": 28.6, "Mg": 6.3, "S": 40.0}}, "structure": {"cell": {"a": 13.656, "b": 4.108, "c": 8.117, "beta": 123.34}, "sites": [["Rb", "4i", 0.4353, 0, 0.6491], ["Mg", "4i", 0.1921, 0, 0.071], ["S", "2a", 0, 0, 0], ["S", "4i", 0.1923, 0, 0.7621]], "relaxed_in": "r²SCAN+rVV10", "starting_structure": "a calculated one from the Alexandria database"}, "ground_state": {"method": "r²SCAN+rVV10", "program": "our DFT code", "energy_above_hull_meV_per_atom": 12, "magnetic_order": "none"}, "run_times": {"this_property": ["Our DFT code, r²SCAN+rVV10 single point with Bader charges (7 atoms, 225 k-points): 14 s on 4 vCPUs (Intel Xeon)."]}}